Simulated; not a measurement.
{"film": "amorphous TiSi₂O₆", "guest": "Ta", "method": "Plane-wave PAW r²SCAN, at Γ and 330 eV, with one added atom in a few amorphous cells. The cells were quenched by a learned potential, or built by bond switching with an assumed chemistry and annealed by one, and then relaxed by DFT.", "no_result": "At every charge that was tried, r²SCAN left an electron, a hole or a spin away from the guest in most of the cells. Its gap is too narrow, so that needn't be so in the real film.", "run_times": ["a relaxation of the film alone, in r²SCAN at the searches' cutoff, in the DFT code, 2 runs (108 atoms): 15 to 19 s each on 4 vCPUs (AMD EPYC).", "the guest's starting places, by geometry alone, 2 runs: 10 to 13 s each on 4 vCPUs (AMD EPYC 9755).", "relaxations with a learned potential, and not DFT, 16 runs (109 atoms): 4 to 26 s each on one shared H100.", "relaxations at each charge, in r²SCAN at the searches' cutoff, in the DFT code, 2 runs (109 atoms): 97 to 115 s each on one H100.", "the free atom in r²SCAN, in the DFT code (1 atoms): 185 s on 8 vCPUs (Intel Xeon).", "the free atom in r²SCAN+rVV10, in the DFT code (1 atoms): 312 s on 8 vCPUs (Intel Xeon).", "the free atom in PBEsol, in the DFT code (1 atoms): 91 s on 8 vCPUs (AMD EPYC).", "the free atom in HSE06, in the DFT code (1 atoms): 146 s on 8 vCPUs (AMD EPYC).", "the free atom in DD-PBE0, in the DFT code (1 atoms): 290 s on 8 vCPUs (AMD EPYC 9755).", "the guest's own crystal, relaxed in r²SCAN, in the DFT code (1 atoms): 25 s on 8 vCPUs (Intel Xeon).", "the guest's own crystal, relaxed in r²SCAN+rVV10, in the DFT code (1 atoms): 25 s on 8 vCPUs (Intel Xeon).", "the guest's own crystal, relaxed in PBEsol, in the DFT code (1 atoms): 19 s on 8 vCPUs (AMD EPYC)."]}